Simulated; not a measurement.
{"formula": "HeAs2O3", "space_group": "Fd-3m", "property": "effective masses", "method": {"name": "r²SCAN+rVV10 without spin–orbit coupling or phonons, as the bare bands' conductivity masses, averaged over each edge's carriers at 300 K", "program": "The DFT code and BoltzTraP2 26.3.1"}, "notes": ["The distance to the next band is the least at one k-point, among the states within 0.1 eV of the edge.", "The remaining notes are on the crystal's structure and ground state.", "In a crystal of molecules, the gap in r²SCAN+rVV10 was typically 35 to 45% narrower than by G₀W₀ in our tests."], "caution": "Some of these results are doubtful; see the notes after them.", "structure": {"origin_choice": 2, "cell": {"a": 11.184}, "sites": [["He", "16c", 0, 0, 0], ["As", "32e", 0.2728, 0.2728, 0.2728], ["O", "48f", 0.4519, 0.125, 0.125]], "relaxed_in": "r²SCAN+rVV10", "starting_structure": "a calculated one from the Materials Cloud three-dimensional crystals database, as copied in the data set Massive Atomic Diversity"}, "values": {"electron_mass_mₑ": 1.2, "electron_density_of_states_mass_mₑ": 1.9, "effective_density_of_conduction_states_at_300_K_per_cm3": 6.5e+19, "conduction_bottom_at": "Γ", "distance_to_the_next_conduction_band_eV": 0.0, "hole_mass_mₑ": 8.5, "hole_density_of_states_mass_mₑ": 18, "effective_density_of_valence_states_at_300_K_per_cm3": 1.9e+21, "valence_top_at": "X", "distance_to_the_next_valence_band_eV": 0.0}, "ground_state": {"method": "r²SCAN+rVV10", "program": "dft", "energy_above_hull_meV_per_atom": 14, "magnetic_order": "none"}, "notes_on_the_results": {"notes": ["Two bands meet at the conduction bottom, to within 5 meV.", "Two bands meet at the valence top, to within 5 meV."], "on_the_method": {"known_error": "We have no test on crystals of molecules or on bands as narrow as its holes', whose masses depend strongly on the functional, and whose real carriers often hop as small polarons."}}, "run_times": {"this_property": ["r²SCAN+rVV10 single point with band energies, 5 runs (24 atoms, 3×3×3 k-mesh): from 7 s (bands at 16 k-points) to 27 s (bands at 320 k-points) on 16 vCPUs (AMD EPYC), summing to 81 s.", "BoltzTraP2, band interpolation and Boltzmann transport (24 atoms, 8 bands, 103 irreducible k-points): 5 s on 4 vCPUs (Intel Xeon).", "Together these used 22 vCPU-minutes."]}}